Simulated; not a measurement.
{"fragment": "Ni(Me-amd)", "formula": "NiC4H9N2", "abbreviations": {"Me-amd": "N,N'-dimethylacetamidinate, C4H9N2"}, "face": "δ-Ni₂Si(100)", "about": "Part of a network of reactions for the thermal atomic layer deposition of Ni2Si on itself. The slab was cut from the crystal at rev-vdW-DF2's lattice (a = 5.016, b = 3.715, c = 7.040 Å), and is 6.9 Å thick, with its lowest 44% of atoms held and Ni outermost. In rev-vdW-DF2 it had the lowest surface energy, by only 1 to 3%, of 57 endings of 9 low-index faces that aren't polar, each in its smallest cell, at chemical potentials midway between those of the film's equilibria with its two neighbouring solids. In rev-vdW-DF2's tests of this slab with Cl, CO and an adatom, a finer k-mesh than the energies' moved an energy of adsorption by up to 0.007 eV (0.5%), a wider cell (where the site was the same) by 0.009 eV (0.7%), and more held layers by 0.07 eV (5.0%), where the percentages are of those energies' mean size. The film is taken to be this form of the crystal, though it may grow in another, or be amorphous.", "method": "Plane-wave PAW DFT. rev-vdW-DF2 made the structures and vibrations, from starts that learned potentials proposed, and r²SCAN+rVV10, optB88-vdW and RPBE are single points on those structures. optB88-vdW is close kin to rev-vdW-DF2, so their agreement shows little, and RPBE has no dispersion, so it binds large fragments too weakly. A star marks what is adsorbed. Each fragment is alone in its cell on a clean face, where a film that grows is crowded and rough. Energies are electronic, with no zero-point energy unless they say so. The slab is Ni48Si24, with its lowest 32 atoms held, in a cell of 1.05 nm² by 25 Å, with a dipole correction. Its k-mesh is 2×2 shifted for structures and 3×3 for energies, which are extrapolated from a Gaussian smearing of 0.2 eV. Each energy had a search for lower electronic states. rev-vdW-DF2's also tested for a magnet, and the other methods have spin only where it found one. Free molecules and solids were relaxed in rev-vdW-DF2 too, in cells and meshes of their own, and each method has one cutoff for them and the slab. Atoms count as bonded within 1.22 times the sum of their covalent radii plus 0.1 Å, and hollows of different stacking aren't told apart. Wavenumbers are with the slab held still, so by the reduced mass the stretch of a bond to one of its atoms is too low, by up to about half where that atom is much the lighter.", "search": "The learned potential PET-MAD relaxed 112 starts, which were made by docking it at random sites. It then tried 96 changes to the lowest. Another learned potential relaxed 144 more starts. DFT relaxed 5 of the proposed structures.", "known_errors": ["Against 9 binding energies of H, O and small molecules on Ru, Rh and Ir, derived from measurements, the mean absolute error was 0.33 eV (29% of the mean size) in rev-vdW-DF2, 0.49 (43%) in r²SCAN+rVV10, 0.33 (29%) in optB88-vdW and 0.29 (25%) in RPBE. In rev-vdW-DF2, all of them were too strong. RPBE's error is mostly that of NH₃ and two alkanes, which it binds too weakly or not at all. In rev-vdW-DF2, 7 differences between them of over 0.2 eV (0.61 on average) were 25% off, and 100% had the right sign. So rev-vdW-DF2 missed our pass mark (0.2 eV and 25%, with differences under 50% off and 85% right in sign). Trends between faces are barely tested. No measured case had a halogen, a precursor or a large ligand, or was on Mo or a compound.", "In all 26 whole reactions that were checked against tabulated enthalpies (of metal halides, carbonyls and RuO₄), all four methods put the way from the gaseous precursor to the film too far uphill, by a mean 1.6 to 1.9 eV a molecule (47% to 57% of the mean size). Their spread doesn't show this error, and how it's shared among the steps is unknown.", "A random 75 early fragments were searched again, about three times as hard and from another seed. In rev-vdW-DF2 that found a state over 0.1 eV lower (3% of a mean formation energy) in 6 of them, by at most 0.8 eV. The larger ones among them had had about 50 to 65 starts on PET-MAD, where later ones have 112."], "formation_energy_eV": {"reaction": "Ni(solid) + 4 CH4(g) + 2 NH3(g) → Ni(Me-amd)* + 6.5 H2(g)", "rev-vdW-DF2": 2.85, "r²SCAN+rVV10": 3.29, "optB88-vdW": 2.76, "RPBE": 4.76, "range": "2.00 eV, 59% of their mean size (0.53 eV without RPBE)", "signs": "agree"}, "in_rev-vdW-DF2": {"bonded": "Ni to 3 Ni and 2 Si; N to 1 Ni (×2)", "bonds_to_the_slab_Å": {"Ni1–Si(s)": [2.23, 2.28], "Ni1–Ni(s)": [2.41, 2.64, 2.64], "N6–Ni(s)": [2.08], "N12–Ni(s)": [1.93]}, "own_bonds_Å": {"Ni1–N6": 1.96, "C2–N6": 1.48, "N6–C7": 1.39, "C7–C8": 1.51, "C7–N12": 1.31, "N12–C13": 1.47}, "bader_charge_e": -0.36, "bader_charges_e": {"Ni1": 0.05, "C2": 0.3, "N6": -1.06, "C7": 0.97, "C8": 0.02, "N12": -1.11, "C13": 0.33}, "work_function_eV": {"clean": 4.95, "with_it": 3.82}, "d_band_centre_of_the_bonded_atoms_when_clean_eV": -1.56, "largest_move_of_a_slab_atom_Å": 0.26, "wavenumbers_cm-1": "50 80 95 112 116 148 181 190 209 224 233 261 280 334 360 427 521 556 623 806 950 1002 1007 1074 1086 1106 1111 1134 1287 1351 1381 1402 1410 1421 1434 1440 1449 1463 1523 2899 2905 2948 2965 2970 3015 3018 3024 3055", "poses_and_their_eV_above_it_on_the_structures_mesh": [["Ni to 3 Ni and 2 Si; N to 1 Ni (×2)", 0.0], ["Ni to 4 Ni and 2 Si; N to 1 Ni", 0.03], ["Ni to 4 Ni and 3 Si; N to 1 Ni; N to 1 Si", 0.09], ["Ni to 4 Ni and 3 Si; N to 1 Ni and 1 Si", 0.1], ["Ni to 4 Ni and 2 Si; N to 2 Ni", 0.3]], "structure_Å": "Ni1 0.00 0.00 0.50; C2 -0.81 1.73 2.66; H3 -1.71 1.42 2.12; H4 -0.77 1.17 3.60; H5 -0.90 2.80 2.88; N6 0.37 1.42 1.80; C7 1.60 1.50 2.43; C8 1.71 2.34 3.67; H9 2.71 2.80 3.75; H10 1.55 1.74 4.58; H11 0.97 3.15 3.66; N12 2.65 0.88 1.93; C13 3.91 0.93 2.66; H14 4.56 0.12 2.31; H15 4.45 1.88 2.48; H16 3.77 0.81 3.75; Ni(s) -0.80 -0.99 -1.81; Ni(s) 0.93 0.84 -1.56; Si(s) -1.41 1.16 -0.79; Si(s) 1.37 -1.42 -0.65; Ni(s) 0.25 2.59 0.08; Ni(s) 2.80 0.29 0.09"}, "run_times": ["a search for a fragment's poses with the learned potential PET-MAD (88 atoms): 897 s on 16 vCPUs (AMD EPYC).", "relaxations with a learned potential, and not DFT (88 atoms): 37 s on one shared H100.", "rev-vdW-DF2 relaxation of a slab, 6 runs (72 to 88 atoms): 23 to 1,205 s each on 16 vCPUs (AMD EPYC, Intel Xeon).", "rev-vdW-DF2 single point on a slab, with a search for lower electronic states, 4 runs (72 to 88 atoms): 17 to 249 s each on 16 vCPUs (AMD EPYC).", "r²SCAN+rVV10 single point on a slab, with a search for lower electronic states, 2 runs (72 to 88 atoms): 100 to 175 s each on 16 vCPUs (AMD EPYC).", "optB88-vdW single point on a slab, with a search for lower electronic states, 2 runs (72 to 88 atoms): 37 to 242 s each on 16 vCPUs (AMD EPYC, Intel Xeon).", "RPBE single point on a slab, with a search for lower electronic states, 2 runs (72 to 88 atoms): 30 to 191 s each on 16 vCPUs (AMD EPYC, Intel Xeon).", "rev-vdW-DF2 force constants of an adsorbate by finite differences in the DFT code, 3 runs (88 atoms): 770 to 1,476 s each on 16 vCPUs (Intel Xeon)."]}